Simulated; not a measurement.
{"formula": "Cs2RbAsCl6", "space_group": "Fm-3m", "property": "refractive index and optical absorption", "method": {"name": "r²SCAN+rVV10 by independent particles, moved to HSE06's gap, without excitons, local fields, phonons or spin–orbit coupling", "program": "dft", "known_error": "In our tests on 54 crystals with direct gaps over 1.2 eV, it missed the refractive index measured below the gap by 3% on average, while Abbe numbers were about a quarter too high, and absorption near the edge was often only half the measured."}, "notes": ["The onsets rest on HSE06's gap, which is too narrow in such halides, and leave out excitons, which lower a real edge and so take back part of that error. In our tests on five, that gap lay from 1.5 eV under the measured edge of absorption to 0.3 above it.", "The remaining notes are on the crystal's structure and ground state.", "The gap of a halide in r²SCAN+rVV10 is typically 25 to 35% too narrow, by our tests."], "structure": {"cell": {"a": 11.025}, "sites": [["Cs", "8c", 0.25, 0.25, 0.25], ["Rb", "4a", 0, 0, 0], ["As", "4b", 0.5, 0.5, 0.5], ["Cl", "24e", 0.2747, 0, 0]], "relaxed_in": "r²SCAN+rVV10", "starting_structure": "a calculated one from the Open Quantum Materials Database"}, "values": {"refractive_index_at_long_wavelengths": 1.81, "electronic_permittivity": 3.27, "refractive_index_at_589_nm": 1.86, "abbe_number": 20, "onset_of_direct_absorption_at_1_per_μm_eV": 4.28, "onset_above_band_gap_eV": 0.0, "onset_of_direct_absorption_at_10_per_μm_eV": 4.44, "direct_absorption_at_589_nm_per_μm": 0, "efficiency_of_an_ideal_solar_cell_0.5_μm_thick_by_direct_absorption_percent": 0.0}, "ground_state": {"method": "r²SCAN+rVV10", "program": "dft", "energy_above_hull_meV_per_atom": 54, "magnetic_order": "none"}, "notes_on_the_results": {"notes": ["Every transition is moved up by 0.62 eV, which makes the least direct gap 4.28 eV, as in HSE06. That is also its band gap.", "The transition across r²SCAN+rVV10's least direct gap, at L, is allowed: its Kane energy 2|p|²/m is 1.92 eV, as a mean over polarisations.", "Up to 11 eV, the mean ε₂, smoothed by 0.1 eV, has peaks of 5.2 at 4.9 eV, 6.7 at 6.8 eV, 4.0 at 8.8 eV and 1.8 at 10.0 eV."]}, "run_times": {"this_property": ["HSE06 single point with band energies (10 atoms, 16 k-points, bands at 2 k-points): 19 s on 16 vCPUs (Intel Xeon).", "r²SCAN+rVV10 single point with independent-particle optics (10 atoms, 4×4×4 k-mesh, 100 bands, k·p interpolation between the k-points): 39 s on 4 vCPUs (Intel Xeon).", "r²SCAN+rVV10 single point with independent-particle optics (10 atoms, 4×4×4 k-mesh, 1 k-point for the optics, 28 empty bands): 27 s on 4 vCPUs (Intel Xeon).", "Together these used 9.5 vCPU-minutes."]}}